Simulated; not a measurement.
{"formula": "Sc(NH3)Br3", "space_group": "P-1", "property": "electric field gradients and quadrupole couplings", "method": {"name": "r²SCAN+rVV10", "program": "dft", "known_error": "In our tests on 74 crystals, 83 quadrupole couplings of various elements lay typically 10% from the measured ones, and within 25% four times in five, though small ones can be far off."}, "notes": ["The gradients are for atoms at rest. Vzz is the tensor's principal value of largest size. A coupling is the size of eQVzz/h, for the isotope's tabulated quadrupole moment Q (Stone, IAEA, INDC(NDS)-0833, 2021). A site's number counts its element's sites in the structure's order.", "Our tests had no ²H, and no ¹⁴N in a molecule. Where water or a CH₃, NH₃ or NH₄ group turns, a measured coupling is an average, and can be far smaller.", "The remaining notes are on the crystal's structure and ground state.", "The gap in r²SCAN+rVV10 is typically 20 to 30% too narrow, by our tests."], "values": {"sites": {"Sc1": {"Vzz_1e21_V_per_m2": -1.84, "asymmetry": 0.77, "isotope": "45Sc", "quadrupole_coupling_size_MHz": 9.76, "highest_NQR_line_MHz": 1.96}, "Sc2": {"Vzz_1e21_V_per_m2": -1.77, "asymmetry": 0.72, "isotope": "45Sc", "quadrupole_coupling_size_MHz": 9.41, "highest_NQR_line_MHz": 1.91}, "N1": {"Vzz_1e21_V_per_m2": -5.34, "asymmetry": 0.09, "isotope": "14N", "quadrupole_coupling_size_MHz": 2.64, "highest_NQR_line_MHz": 2.04}, "N2": {"Vzz_1e21_V_per_m2": -5.38, "asymmetry": 0.09, "isotope": "14N", "quadrupole_coupling_size_MHz": 2.66, "highest_NQR_line_MHz": 2.06}, "H1": {"Vzz_1e21_V_per_m2": 3.49, "asymmetry": 0.07, "isotope": "2H", "quadrupole_coupling_size_MHz": 0.241, "highest_NQR_line_MHz": 0.185}, "H2": {"Vzz_1e21_V_per_m2": 3.31, "asymmetry": 0.07, "isotope": "2H", "quadrupole_coupling_size_MHz": 0.229, "highest_NQR_line_MHz": 0.176}, "H3": {"Vzz_1e21_V_per_m2": 3.27, "asymmetry": 0.07, "isotope": "2H", "quadrupole_coupling_size_MHz": 0.226, "highest_NQR_line_MHz": 0.174}, "H4": {"Vzz_1e21_V_per_m2": 3.28, "asymmetry": 0.07, "isotope": "2H", "quadrupole_coupling_size_MHz": 0.227, "highest_NQR_line_MHz": 0.174}, "H5": {"Vzz_1e21_V_per_m2": 3.29, "asymmetry": 0.07, "isotope": "2H", "quadrupole_coupling_size_MHz": 0.227, "highest_NQR_line_MHz": 0.175}, "H6": {"Vzz_1e21_V_per_m2": 3.48, "asymmetry": 0.07, "isotope": "2H", "quadrupole_coupling_size_MHz": 0.241, "highest_NQR_line_MHz": 0.185}, "Br1": {"Vzz_1e21_V_per_m2": -12.1, "asymmetry": 0.32, "Vzz_axis": "at 88° to its shortest bond (to Sc)", "isotope": "79Br", "quadrupole_coupling_size_MHz": 90.7, "highest_NQR_line_MHz": 46.1}, "Br2": {"Vzz_1e21_V_per_m2": -14.2, "asymmetry": 0.17, "Vzz_axis": "at 88° to its shortest bond (to Sc)", "isotope": "79Br", "quadrupole_coupling_size_MHz": 106, "highest_NQR_line_MHz": 53.1}, "Br3": {"Vzz_1e21_V_per_m2": 9.73, "asymmetry": 0.08, "Vzz_axis": "towards a neighbouring Sc", "isotope": "79Br", "quadrupole_coupling_size_MHz": 72.6, "highest_NQR_line_MHz": 36.3}, "Br4": {"Vzz_1e21_V_per_m2": 9.85, "asymmetry": 0.15, "Vzz_axis": "towards a neighbouring Sc", "isotope": "79Br", "quadrupole_coupling_size_MHz": 73.5, "highest_NQR_line_MHz": 36.9}, "Br5": {"Vzz_1e21_V_per_m2": -13.7, "asymmetry": 0.17, "Vzz_axis": "at 89° to its shortest bond (to Sc)", "isotope": "79Br", "quadrupole_coupling_size_MHz": 102, "highest_NQR_line_MHz": 51.2}, "Br6": {"Vzz_1e21_V_per_m2": -11.7, "asymmetry": 0.32, "Vzz_axis": "at 89° to its shortest bond (to Sc)", "isotope": "79Br", "quadrupole_coupling_size_MHz": 87.1, "highest_NQR_line_MHz": 44.3}}}, "structure": {"cell": {"a": 7.326, "b": 9.465, "c": 9.513, "alpha": 73.16, "beta": 77.44, "gamma": 79.06}, "sites": [["Sc", "2i", 0.0772, 0.1958, 0.4417], ["Sc", "2i", 0.4002, 0.3083, 0.0535], ["N", "2i", 0.2627, 0.2912, 0.5396], ["N", "2i", 0.3142, 0.794, 0.0412], ["H", "2i", 0.2057, 0.7702, 0.0044], ["H", "2i", 0.2331, 0.2671, 0.6535], ["H", "2i", 0.2498, 0.405, 0.5028], ["H", "2i", 0.2863, 0.7586, 0.1551], ["H", "2i", 0.3012, 0.9078, 0.0158], ["H", "2i", 0.4026, 0.254, 0.5135], ["Br", "2i", 0.0853, 0.4276, 0.2049], ["Br", "2i", 0.0973, 0.9586, 0.6728], ["Br", "2i", 0.2295, 0.6797, 0.4334], ["Br", "2i", 0.2245, 0.1845, 0.928], ["Br", "2i", 0.4051, 0.0799, 0.2937], ["Br", "2i", 0.4108, 0.5487, 0.8262]], "relaxed_in": "r²SCAN+rVV10", "starting_structure": "a measured one from the Crystallography Open Database"}, "ground_state": {"method": "r²SCAN+rVV10", "program": "dft", "energy_above_hull_meV_per_atom": 0, "magnetic_order": "none"}, "notes_on_the_results": {"notes": ["By Löwdin's projections, Br1's p orbital along the axis of Vzz holds 1.88 electrons, and the two across it 1.78 each on average; Br2's p orbital along the axis of Vzz holds 1.89 electrons, and the two across it 1.78 each on average; Br5's p orbital along the axis of Vzz holds 1.89 electrons, and the two across it 1.78 each on average. These counts move charge from anions to cations, so they compare only between sites with like neighbours, and to about 0.03 electron. In our tests an imbalance of under 0.2 electron followed the gradient poorly."]}, "run_times": {"this_property": ["r²SCAN+rVV10 single point with electric field gradients (32 atoms, 64 k-points): 21 s on 16 vCPUs (AMD EPYC).", "r²SCAN+rVV10 single point (32 atoms, 64 k-points): 26 s on 16 vCPUs (AMD EPYC).", "Together these used 13 vCPU-minutes."]}}